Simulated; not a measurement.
{"formula": "YScZn2", "space_group": "P4/mmm", "property": "orbital make-up of the electronic states", "method": {"name": "r²SCAN, with Löwdin's projections of the states", "program": "our DFT code", "known_error": "In our tests on 61 crystals, our DFT code and VASP agreed within 0.05 eV on a centre and 1 point on a share nine times in ten, but another choice of orbitals often changes a share by 10 to 60% of itself, and typically moves a centre by 0.1 eV, or by 0.3 for an early metal's d and 0.7 for a metal's p."}, "notes": ["Our DFT code projects the states on free atoms' orbitals, made orthogonal by Löwdin's method, and our own script averages over energy, so counts and shares are approximate.", "A shell's centre is the mean energy of the middle 80% of its filled states, over all its element's atoms, and its marks are the means around their 10% and 90% points. Its count includes its share of the bonds, so a formally empty shell has one too.", "In our tests against measurement (in arXiv:1505.05245 and arXiv:2007.11150), r²SCAN put the d states of Zn and Cd 1.6 to 3.2 eV too high.", "Energies are from the Fermi level, and states are counted down to −17 eV. A shell may have gaps between its marks, so its centre is a mean and needn't be a level. Weight in a distant band can pull a mark far out, and the centre too.", "Densities of states are of both spins, and are converged to about 5%, except beside narrow peaks and in dips. Those at the Fermi level are averaged over about 0.1 eV, so beside a steep edge they take in its tail.", "The rest of the states lies in shells that aren't named, such as most elements' outer s, or in no orbital, as between the atoms. Most metals' empty p shells aren't projected on, so their neighbours' counts and shares take in part of that weight.", "The d shells of Y and Sc are wide enough to take in part of the neighbours' states, so their weight in the filled states and at the Fermi level can be too high."], "caution": "The crystal's structure or ground state is in some doubt; see the notes after the results.", "values": {"filled_shells": {"Y 4d": {"electrons_per_atom": 2.7, "centre_eV": -1.86, "lower_mark_eV": -4.9, "upper_mark_eV": -0.3}, "Sc 3d": {"electrons_per_atom": 2.0, "centre_eV": -1.47, "lower_mark_eV": -4.4, "upper_mark_eV": -0.2}, "Zn 3d": {"electrons_per_atom": 9.9, "centre_eV": -7.23, "lower_mark_eV": -7.4, "upper_mark_eV": -7.1}}, "states_at_the_fermi_level_per_eV_per_atom": 0.9, "mean_states_per_eV_per_atom_in_ranges_from_the_fermi_level": {"−1.5 to 0 eV": 0.68, "−0.3 to 0 eV": 0.71, "0 to 0.3 eV": 0.97, "0 to 1.5 eV": 0.82}, "shares_at_the_fermi_level_percent": {"Sc 3d": 44, "Y 4d": 35, "Zn 3d": 1, "the rest": 20}, "states_at_the_fermi_level_per_eV_per_atom_of_its_element": {"Y 4d": 1.24, "Sc 3d": 1.58, "Zn 3d": 0.022}}, "structure": {"cell": {"a": 4.87, "c": 3.48}, "sites": [["Y", "1a", 0, 0, 0], ["Sc", "1c", 0.5, 0.5, 0], ["Zn", "2e", 0, 0.5, 0.5]], "relaxed_in": "r²SCAN", "starting_structure": "a calculated one from the Alexandria database"}, "ground_state": {"method": "r²SCAN", "program": "our DFT code", "energy_above_hull_meV_per_atom": 36, "magnetic_order": "none"}, "notes_on_the_results": {"notes": ["Within 1.5 eV of the Fermi level the density of states, per eV and atom and averaged over about 0.1 eV, is highest (1.32) at +1.20 eV. Within 1.5 eV of the Fermi level it is lowest (0.22) at +0.75 eV.", "The remaining notes are on the crystal's structure and ground state.", "Another structure of this formula, one from the Materials Project in space group Fm-3m, lies 21 meV per atom below the crystal."]}, "run_times": {"this_property": ["Our DFT code, r²SCAN single point with density of states (4 atoms, 490 k-points, 3,724-point k-mesh for the density of states): 29 s on 4 vCPUs (Intel Xeon)."]}}